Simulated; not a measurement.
{"formula": "Sc6BiP2Te3", "space_group": "C2/m", "property": "electric field gradients and quadrupole couplings", "method": {"name": "r²SCAN", "program": "dft", "known_error": "In our tests on 74 crystals, 83 quadrupole couplings of various elements lay typically 10% from the measured ones, and within 25% four times in five, though small ones can be far off."}, "notes": ["The gradients are for atoms at rest. Vzz is the tensor's principal value of largest size. A coupling is the size of eQVzz/h, for the isotope's tabulated quadrupole moment Q (Stone, IAEA, INDC(NDS)-0833, 2021, and for Bi arXiv:2503.19488). A site's number counts its element's sites in the structure's order. The gradients are calculated with harder PAW data than usual, which can change the gradients at elements other than Bi by about a tenth.", "Spin–orbit coupling is left out, which can move the gradients at and beside Bi and Te. In our tests it moved some heavy elements' by next to nothing, and Bi's in Bi₂Se₃ by over half."], "caution": "Some of these results are doubtful; see the notes after them.", "structure": {"cell": {"a": 17.741, "b": 3.993, "c": 8.183, "beta": 104.05}, "sites": [["Sc", "4i", 0.1728, 0, 0.1291], ["Sc", "4i", 0.1786, 0, 0.5635], ["Sc", "4i", 0.4803, 0, 0.7386], ["Bi", "2a", 0, 0, 0], ["P", "4i", 0.3298, 0, 0.659], ["Te", "2c", 0, 0, 0.5], ["Te", "4i", 0.3389, 0, 0.1647]], "relaxed_in": "r²SCAN", "starting_structure": "a calculated one from the Alexandria database"}, "values": {"sites": {"Sc1": {"Vzz_1e21_V_per_m2": -0.27, "asymmetry": 0.72, "isotope": "45Sc", "quadrupole_coupling_size_MHz": 1.44, "highest_NQR_line_MHz": 0.292}, "Sc2": {"Vzz_1e21_V_per_m2": -0.53, "asymmetry": 0.57, "isotope": "45Sc", "quadrupole_coupling_size_MHz": 2.8, "highest_NQR_line_MHz": 0.579}, "Sc3": {"Vzz_1e21_V_per_m2": 0.18, "asymmetry": 0.9, "isotope": "45Sc", "quadrupole_coupling_size_MHz": 0.95, "highest_NQR_line_MHz": 0.186}, "Bi": {"Vzz_1e21_V_per_m2": 8.39, "asymmetry": 0.11, "Vzz_axis": "at 83° to its shortest bond (to Sc)", "isotope": "209Bi", "quadrupole_coupling_size_MHz": 85.6, "highest_NQR_line_MHz": 14.3}, "P": {"Vzz_1e21_V_per_m2": -0.89, "asymmetry": 0.11}, "Te1": {"Vzz_1e21_V_per_m2": 6.21, "asymmetry": 0.26}, "Te2": {"Vzz_1e21_V_per_m2": 5.04, "asymmetry": 0.14}}}, "ground_state": {"method": "r²SCAN", "program": "dft", "energy_above_hull_meV_per_atom": 49, "magnetic_order": "none"}, "notes_on_the_results": {"notes": ["By Löwdin's projections, Bi's p orbital along the axis of Vzz holds 1.36 electrons, and the two across it 1.35 each on average. These counts move charge from anions to cations, so they compare only between sites with like neighbours, and to about 0.03 electron. In our tests an imbalance of under 0.2 electron followed the gradient poorly.", "At Sc1, Sc2, Sc3, P, Te1 and Te2, a coarser mesh of k-points may change the gradient by up to a quarter, or by 0.04 × 10²¹ V/m² where it is small.", "Where the asymmetry is near 1, Vzz's sign and axis say little."]}, "run_times": {"this_property": ["r²SCAN single point with electric field gradients, 2 runs (12 atoms, 800 eV cutoff): 38 s (405 k-points) and 79 s (756 k-points) on 16 vCPUs (Intel Xeon).", "r²SCAN single point (12 atoms, 405 k-points): 42 s on 16 vCPUs (Intel Xeon).", "Together these used 42 vCPU-minutes."]}}